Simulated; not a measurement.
{"formula": "C10H11Br2CuNO5S", "space_group": "P-1", "property": "magnetic ground state among collinear orders", "method": {"name": "r²SCAN+rVV10", "program": "dft", "known_error": "On insulators without a U in our tests, it told rightly whether a magnet has a net moment or is an antiferromagnet in 124 of 135, missed measured ordered moments by 0.4 μB on average, and gave an order to 9 of 22 that really have none. Its competing phases and elements may have used any of our builds. Put on one zero, their energies agreed within 0.13 meV per atom in nine of ten, but about one magnetic run in fifty ended in another state."}, "notes": ["The moments are spins alone, and a site's is that within a sphere whose radius is about 0.4 of its atom's shortest bond.", "A label such as O1 counts that element's sites, in the structure's order.", "r²SCAN binds monovalent Cu in oxides too weakly against divalent Cu and the metal, by about 0.1 eV for each Cu atom in our test against measurement. So it makes Cu₂O unstable against CuO and Cu, though the real one is stable.", "Without a U, the gap in r²SCAN+rVV10 of a compound with moments on an open d shell can be several times too narrow."], "caution": "Some of these results are doubtful; see the notes after them.", "structure": {"cell": {"a": 5.164, "b": 9.126, "c": 14.7, "alpha": 88.83, "beta": 90.17, "gamma": 72.66}, "sites": [["N", "2i", 0.1331, 0.0752, 0.2836], ["H", "2i", 0.0321, 0.3269, 0.456], ["H", "2i", -0.0542, 0.4311, 0.615], ["H", "2i", 0.1533, 0.4113, 0.7136], ["H", "2i", 0.1352, 0.7021, 0.7097], ["H", "2i", 0.1777, 0.1244, 0.4557], ["H", "2i", 0.2115, 0.2842, 0.3082], ["H", "2i", 0.232, 0.4596, 0.9596], ["H", "2i", 0.4085, 0.1834, 0.6026], ["H", "2i", 0.3185, -0.0126, 0.9049], ["H", "2i", 0.2938, 0.4282, 0.6041], ["H", "2i", 0.4124, 0.1386, 0.207], ["Cu", "2i", 0.035, 0.0755, 0.6733], ["C", "2i", 0.0225, 0.2214, 0.425], ["C", "2i", 0.0551, 0.2287, 0.3224], ["C", "2i", 0.1518, 0.3829, 0.6419], ["C", "2i", 0.2561, 0.2221, 0.9391], ["C", "2i", 0.3235, 0.3572, 0.9216], ["C", "2i", 0.3233, 0.0469, 0.2239], ["C", "2i", 0.3563, 0.7729, 0.1959], ["C", "2i", 0.372, 0.0919, 0.891], ["C", "2i", 0.4351, 0.9074, 0.1764], ["C", "2i", 0.4887, 0.6423, 0.1443], ["O", "2i", 0.1801, 0.7645, 0.2559], ["O", "2i", 0.2325, 0.2193, 0.6332], ["O", "2i", 0.2883, 0.8482, 0.4519], ["O", "2i", 0.3262, 0.9242, 0.6084], ["O", "2i", 0.5028, 0.6555, 0.5691], ["S", "2i", 0.298, 0.7992, 0.5483], ["Br", "2i", 0.002, 0.7771, 0.9688], ["Br", "2i", 0.3872, 0.4613, 0.166]], "relaxed_in": "r²SCAN+rVV10", "starting_structure": "a measured one from the Crystallography Open Database"}, "values": {"magnetic_order": "ferromagnetic", "kind_of_order_is_decided_in_this_method": false, "net_moment_μB_per_formula_unit": 1.0, "magnetisation_T": 0.035, "site_moments_μB": {"N": 0.06, "Cu": 0.66, "O1": 0.08, "O4": 0.04}}, "ground_state": {"method": "r²SCAN+rVV10", "program": "dft", "energy_above_hull_meV_per_atom": 284}, "notes_on_the_results": {"notes": ["The lowest orders that were compared lie within 1 meV per magnetic atom of each other, so in this method the crystal would order only below about 10 K, if at all, unless other pairs of spins couple more strongly.", "Its volume ends 6% smaller than in the measured structure from which it began. The calculation leaves out thermal and zero-point expansion.", "The magnetic order is undecided, since the lowest states are too close to rank with confidence. One of them has opposed spins and no net moment, and the values are for another.", "This is the lowest state found from 17 collinear starts. With the full k-points, and relaxed only where that promised a gain, the best other state, in which the share of Cu–Cu pairs that are opposed is none at 5.16 Å, none at 9.05 Å and all at 9.70 Å, lies within 0.1 meV per Cu of it."]}}